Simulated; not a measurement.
{"formula": "TlFeSe2", "space_group": "C2/m", "property": "effective masses", "method": {"name": "r²SCAN+rVV10 without spin–orbit coupling or phonons, as the bare bands' conductivity masses, averaged over each edge's carriers at 300 K", "program": "The DFT code and BoltzTraP2 26.3.1", "known_error": "We have no test on magnets, whose masses depend strongly on the functional."}, "notes": ["A carrier's mass is the harmonic mean over directions.", "The distance to the next band is the least at one k-point, among the states within 0.1 eV of the edge.", "Spin–orbit coupling on its heavy atoms can change the masses markedly.", "The moments are held in their order, which a real crystal may have lost at 300 K. Another order, even of nearly the same energy, can halve or double a heavy mass.", "The remaining notes are on the crystal's structure and ground state.", "r²SCAN's large moments can open a gap in a chalcogenide or pnictide of Fe, Co or Ni that is really a metal, as FeSe is, though a real gap may also be over twice as wide.", "r²SCAN+rVV10 can choose the wrong magnetic order, or give one to a crystal that really has none."], "caution": "Some of these results are doubtful; see the notes after them.", "values": {"electron_mass_mₑ": 2.6, "electron_masses_by_direction_mₑ": {"at 14° from the normal to the ab plane": 2.0, "along b": 2.1, "at 14° from a": 5.6}, "electron_density_of_states_mass_mₑ": 4.1, "effective_density_of_conduction_states_at_300_K_per_cm3": 2.1e+20, "distance_to_the_next_conduction_band_of_its_spin_eV": 0.0, "hole_mass_mₑ": 1.2, "hole_masses_by_direction_mₑ": {"along b": 0.86, "along a": 1.1, "normal to the ab plane": 2.6}, "hole_density_of_states_mass_mₑ": 2.2, "effective_density_of_valence_states_at_300_K_per_cm3": 8.1e+19, "distance_to_the_next_valence_band_of_its_spin_eV": 0.14}, "structure": {"cell": {"a": 12.041, "b": 5.539, "c": 7.12, "beta": 119.16}, "sites": [["Tl", "4i", 0.1744, 0, 0.632], ["Fe", "4g", 0, 0.2486, 0], ["Se", "4i", 0.1771, 0, 0.0895], ["Se", "4i", 0.4592, 0, 0.7075]], "relaxed_in": "r²SCAN+rVV10", "starting_structure": "a measured one from the Crystallography Open Database"}, "ground_state": {"method": "r²SCAN+rVV10", "program": "dft", "energy_above_hull_meV_per_atom": 0, "magnetic_order": "antiferromagnetic"}, "notes_on_the_results": {"notes": ["The gap of these bands, 0.96 eV, is well under HSE06's, 1.67, but HSE06 can overstate the gaps of such compounds, so either may be the nearer.", "The magnetic cell is twice as large as the crystal's primitive cell. That folds the bands, so the next band can be the same one, brought from another wavevector."]}, "run_times": {"this_property": ["r²SCAN+rVV10 single point with band energies, 7 runs (16 atoms, 98 k-points, spin-polarised): from 15 s (bands at 2 k-points) to 87 s (bands at 320 k-points) on 16 vCPUs (AMD EPYC), summing to 6.5 min.", "BoltzTraP2, band interpolation and Boltzmann transport (16 atoms, 24 bands, 607 irreducible k-points): 30 s on 4 vCPUs (Intel Xeon).", "Together these used 1.8 vCPU-hours."]}}